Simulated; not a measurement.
{"formula": "AgCrO2F2", "space_group": "P2_1/m", "property": "lattice thermal conductivity", "of": {"temperature_K": 600}, "method": {"name": "the phonons' Boltzmann equation with three-phonon, four-phonon and isotope scattering but none by spins, and wave-like tunnelling between branches, on forces from r²SCAN+U", "program": "The DFT code, phono3py 4.13 and FourPhonon 1.3, with our own scripts for the force constants", "known_error": "In our tests near 300 K, some in PBEsol, crystals that were too anharmonic for this method or had imaginary modes came out at 0.3 to 4 times the measured value."}, "notes": ["The crystal is taken as perfectly ordered, and any mixing of its elements on one kind of site, as in a solid solution, would usually lower the conductivity, and greatly if their masses differ widely.", "Wavevectors q are in the reciprocal axes of the conventional cell.", "The remaining notes are on the crystal's structure and ground state.", "r²SCAN+U can choose the wrong magnetic order, or give one to a crystal that really has none."], "caution": "Some of these results are doubtful; see the notes after them.", "structure": {"cell": {"a": 6.669, "b": 3.581, "c": 6.906, "beta": 115.11}, "sites": [["Ag", "2e", 0.1673, 0.25, 0.2524], ["Cr", "2e", 0.3581, 0.25, 0.8021], ["O", "2e", 0.1726, 0.25, 0.5607], ["O", "2e", 0.5861, 0.25, 0.1242], ["F", "2e", 0.1251, 0.25, 0.9021], ["F", "2e", 0.5939, 0.25, 0.7197]], "relaxed_in": "r²SCAN+U (U = 1 eV on Cr)", "starting_structure": "a calculated one from the Open Quantum Materials Database"}, "values": {"conductivity_W_per_m_K": null}, "ground_state": {"method": "r²SCAN+U", "program": "dft", "energy_above_hull_meV_per_atom": 95, "magnetic_order": "antiferromagnetic"}, "notes_on_the_results": {"notes": ["The conductivity isn't settled, since at 600 K the calculated widths of its phonons are on average 16.5% of their frequencies, counting none as over 100%, and we trust this perturbation theory only up to 8%. The fitted force constants give no imaginary phonon.", "The solution itself came to 1.40 W/(m K), as a mean over directions. That and the figures below may be far off, and count as no values. In our tests, crystals that were too anharmonic mostly came out at 0.4 to 0.9 times their measured conductivities, but CuI at 4 times. The force constants were fitted to the forces in 58 randomly displaced supercells, with Born charges found by perturbation theory with PBEsol+U, on the crystal as relaxed in that, with a U of 2.8 eV on Cr.", "By direction, the solution came to 1.01 W/(m K) along a, 1.87 along b and 1.34 along c, and its principal values are 0.97, 1.35 and 1.87. The lowest lies 6° from the normal to b and c.", "The forces are those of the antiferromagnetic state that was calculated, at 0 K. Its spins or orbitals then have less symmetry than the crystal, so the fit averages the force constants over their domains, and misses the harmonic forces by 0.9%. Heat that the spins carry is left out, and so is their scattering of phonons. That scattering would lower the lattice's part, above all where the spins are disordered. In our test at 300 K, MnF₂, MnO and MnTe, and NiO and Fe₂O₃ with a U, came out at 0.7 to 1.4 times their measured conductivities, but Cr₂O₃ at 3.4 times.", "The heat capacity is 3.13 MJ/(m³ K). In displacements as large as classical thermal motion's, the cubic forces are 29% of the harmonic ones. The strongest bonds set that figure, which says little of a loosely held atom. Over all the modes, most of which carry little heat, the phonons' widths are on average 16.5% of their frequencies. Four-phonon collisions make 26% of the scattering of those that carry the heat.", "Half of the heat is carried by phonons below 71 cm⁻¹, and nine tenths below 585, in a spectrum that reaches 844 and whose widest gap runs from 736 to 808. Half is carried by free paths of over 1.1 nm, in modes that hold 4.3% of the heat capacity. Half is carried by phonons that are faster than 2.3 km/s, and half by those that live longer than 0.58 ps. These medians follow whichever modes still carry the heat, so more scattering can raise them.", "By frequency, in steps of 100 cm⁻¹ from zero, the shares of the heat are 59, 11, 5, 8, 4, 6 and 6%, with 2% above 700. By branch, counted from the lowest at each wavevector, the first 6 carry 16, 18, 15, 4, 5 and 3%, and the other 30 together 40%.", "These are the 8 modes with the largest shares of the heat on this mesh of 735 wavevectors, each with its number of equivalent wavevectors, its frequency, speed and lifetime, and their joint share: branch 3 at q = (0, 1/15, 0), ×2, 34 cm⁻¹, 5.0 km/s, 4.5 ps, 1.8%; branch 3 at q = (1/7, 0, 0), ×2, 33 cm⁻¹, 3.9 km/s, 5.6 ps, 1.7%; branch 3 at q = (1/7, 0, −1/7), ×2, 35 cm⁻¹, 4.2 km/s, 3.6 ps, 1.3%; branch 1 at q = (0, 0, 1/7), ×2, 13 cm⁻¹, 2.1 km/s, 13 ps, 1.2%; branch 3 at q = (1/7, 1/15, 0), ×4, 48 cm⁻¹, 4.3 km/s, 2.0 ps, 1.2%; branch 3 at q = (0, 0, 1/7), ×2, 34 cm⁻¹, 4.5 km/s, 2.9 ps, 1.1%; branch 3 at q = (1/7, 1/15, −1/7), ×4, 47 cm⁻¹, 4.2 km/s, 1.8 ps, 1.0%; branch 3 at q = (0, 1/15, 1/7), ×4, 41 cm⁻¹, 3.4 km/s, 2.6 ps, 0.9%. The modes nearest Γ also stand for the longer waves that the mesh misses, so their shares, and those of the lowest frequencies, depend on the mesh. The four-phonon rates are sampled at random, so the lifetime and share of a mode that is scattered mostly that way can be far off.", "It would be 20% higher without four-phonon scattering, the same with one isotope of each element, and the same by relaxation times, which treat every collision as resisting the flow. Tunnelling between modes gives 47% of it, or 0.66 W/(m K), which is left out of the shares of the heat above. Our own correction for the longest sound waves, which phono3py's mesh samples poorly, gives 4% of the conductivity. In grains of 100 nm, whose walls scatter every phonon, it is 1.36 W/(m K), or 97% as much. That includes 0.66 W/(m K) of tunnelling, which was calculated again with the walls' scattering added to the modes' widths. Of the heat in those grains, tunnelling aside, half is carried below 77 cm⁻¹ and nine tenths below 587, and the lowest three branches carry 47%. With tunnelling, the conductivity within such a grain is 0.98 W/(m K) along a, 1.83 along b and 1.31 along c. Tunnelling isn't calculated again for the mean values without four-phonon scattering and with one isotope of each element, but is held at 0.66 W/(m K).", "By the fitted force constants, the lowest optical mode at Γ is 66 cm⁻¹, moving the atoms mostly along b, with 86% of its kinetic energy on Ag; and the lowest mode of the waves that double the cell, at q = (0, 0, 1/2), is 29 cm⁻¹, moving the atoms mostly along b, with 58% of its kinetic energy on Ag, 20% on Cr and 17% on F. Under 40 cm⁻¹ the fit can be off by tens of cm⁻¹, and can hide a weak instability. A mode can be low because its atoms are heavy, so these shares needn't show which atom is held most loosely.", "At 600 K its phonons are strongly damped. Heat then also shifts their frequencies, which is left out, and can change the value by a third or more.", "A separate calculation of its harmonic spectrum, by frozen waves, found no imaginary mode at its own wavevectors.", "The remaining notes are on the crystal's structure and ground state.", "In its magnetic order, a distortion shifts atoms by up to 0.01 Å, which is averaged out in the structure that is given.", "In our tests on oxides of tetravalent or pentavalent Cr, so narrow a gap in r²SCAN with a U was typically a quarter of HSE06's. So it may be several times too narrow, though the only one that we could set against measurement was too wide."]}, "run_times": {"this_property": ["Drawing of randomly displaced supercells: 2 s on 4 vCPUs (AMD EPYC).", "r²SCAN+U single point, 62 runs (spin-polarised): from 20 s (72 atoms, 2×2×2 k-mesh) to 2.9 min (120 atoms, 6 k-points) on 16 vCPUs, summing to 95 min.", "PBEsol+U single point, 3 runs (24 atoms, spin-polarised): from 7 s (36 k-points) to 37 s (192 k-points) on 16 vCPUs (Intel Xeon), summing to 53 s.", "PBEsol+U single point, 2 runs (24 atoms, 3×3×3 k-mesh, spin-polarised, light settings): 14 to 46 s each on 4 vCPUs (Intel Xeon).", "PBEsol+U search for the lowest filling of the orbitals, 2 runs (24 atoms, 8 k-points, spin-polarised, light settings): 11 to 38 s each on 4 vCPUs (Intel Xeon).", "PBEsol+U relaxation, 2 runs (24 atoms, spin-polarised): 32 s (150 k-points, 2 steps) and 47 s (64 k-points, 10 steps) on 16 vCPUs (Intel Xeon).", "PBEsol+U single point with band energies, 2 runs (24 atoms, 150 k-points, spin-polarised): 22 s (bands at 55 k-points) and 95 s (bands at 279 k-points) on 16 vCPUs (Intel Xeon).", "PBEsol+U DFPT permittivity and Born charges with their ground state (24 atoms, 150 k-points, further k-points of its own for the field's response, spin-polarised): 5.0 min on 16 vCPUs (Intel Xeon).", "phono3py and FourPhonon, phonon Boltzmann transport with three-phonon scattering and randomly sampled four-phonon processes, after a fit of force constants to given forces (12 atoms, 735 three-phonon q-points): 4.4 min on 16 vCPUs (AMD EPYC).", "Together these used 29 vCPU-hours."]}}